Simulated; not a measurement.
{"material": "amorphous C₆₃Si₂₁N₁₆ at 2.196 g/cm³", "nominal_atomic_percent": {"C": 63.0, "N": 16.0, "Si": 21.0}, "how_its_cells_were_made": "Learned potentials (NEPs) cooled 6 melts of about 100 atoms (starting temperature 3800 to 4400 K) at 33 to 150 K/ps, at the stated density. Of several coolings of each, the amorphous one of lowest energy was annealed by the learned potential PET-MAD. The amorphous ones were 4 from NEP89. VASP, in r²SCAN+rVV10 without spin, then relaxed each glass's atoms at 0 K. Springs hindered gas molecules from forming while it was hot. The density is an input. So fast a quench leaves far more dangling bonds than a real film has, and the composition may really crystallise or unmix.", "cell": "Number 1 of 4. One cell's values scatter about the glass's.", "atoms_in_the_cell": {"C": 63, "N": 16, "Si": 21}, "structure": {"method": "A learned potential's quench, last relaxed in r²SCAN+rVV10 by our DFT code.", "cubic_cell_side_angstrom": 10.59, "positions_angstrom": {"C": [[7.02, 8.51, 6.76], [9.01, 2.23, 0.29], [7.12, 3.41, 9.86], [8.83, 4.52, 0.8], [3.55, 7.5, 1.68], [6.79, 5.91, 0.29], [2.39, 7.39, 8.68], [4.24, 6.6, 10.13], [0.54, 7.65, 6.2], [0.49, 0.46, 0.71], [2.73, 8.05, 0.42], [10.11, 7.29, 5.24], [3.02, 8.32, 6.46], [9.38, 8.25, 7.71], [7.85, 0.56, 9.39], [4.59, 6.47, 0.98], [6.28, 5.6, 9.54], [6.51, 1.1, 9.43], [6.13, 2.3, 9.92], [9.14, 9.2, 8.71], [0.47, 1.67, 1.44], [3.56, 2.87, 10.08], [1.65, 10.22, 0.75], [7.96, 9.94, 8.61], [9.99, 0.07, 10.48], [1.76, 8.15, 5.73], [4.8, 2.62, 0.16], [6.04, 6.57, 1.23], [1.5, 0.16, 4.03], [8.86, 3.64, 4.86], [1.53, 8.89, 0.31], [4.2, 8.63, 2.4], [10.08, 2.61, 1.13], [4.34, 4.96, 1.42], [8.91, 0.96, 10.26], [8.1, 5.68, 0.96], [4.25, 4.04, 7.38], [3.64, 9.11, 3.6], [0.6, 8.63, 9.84], [6.98, 4.42, 7.57], [5.07, 6.28, 9.08], [10.08, 9.48, 9.7], [2.43, 2.89, 9.56], [4.29, 5.29, 6.99], [8.39, 7.98, 6.72], [6.14, 7.98, 5.68], [2.98, 7.11, 9.93], [6.84, 4.79, 6.41], [4.17, 2.73, 7.33], [6.46, 5.07, 5.07], [6.85, 9.49, 7.78], [0.15, 7.8, 7.58], [4.45, 6.47, 7.8], [3.38, 4.76, 2.31], [7.1, 2.99, 2.66], [8.77, 7.26, 5.57], [6.85, 4.51, 8.93], [8.27, 3.4, 0.03], [6.16, 3.46, 1.94], [5.22, 3.81, 1.06], [9.69, 4.36, 4.32], [1.02, 7.9, 8.68], [3.27, 7.37, 7.62]], "N": [[5.35, 9.43, 10.52], [1.85, 0.69, 7.48], [5.61, 0.5, 2.22], [9.97, 3.96, 1.52], [0.99, 6.06, 2.93], [3.03, 0.08, 0.79], [8.26, 0.36, 3.39], [3.3, 1.7, 2.89], [6.31, 1.94, 4.9], [4.06, 3.5, 4.76], [3.95, 10.03, 8.58], [7.18, 8.8, 1.92], [3.84, 6.47, 4.36], [9.35, 8.05, 2.59], [1.39, 3.26, 3.48], [4.02, 0.54, 5.66]], "Si": [[3.68, 9.53, 10.23], [2.73, 6.33, 2.94], [4.55, 5.12, 5.16], [0.07, 7.45, 3.47], [7.21, 6.82, 4.61], [3.13, 10.26, 7.04], [2.6, 2.03, 8.01], [4.78, 2.1, 5.68], [1.35, 1.59, 3.01], [8.49, 9.5, 2.69], [3.3, 0.28, 4.12], [7.58, 7.09, 2.24], [0.29, 4.48, 2.99], [5.69, 9.46, 1.6], [5.62, 10.13, 8.93], [6.82, 1.19, 3.31], [7.14, 3.43, 4.46], [4.38, 8.01, 5.13], [4.19, 1.21, 1.47], [3.11, 3.37, 3.4], [1.66, 8.97, 4.03]]}}, "density": {"method": "It's an input.", "g_per_cm3": 2.2}, "pressure": {"method": "The static pressure at that density, in r²SCAN+rVV10 by our DFT code.", "known_error": "It was within 1.5 GPa of VASP's in 19 films. It depends on the quench, and isn't a prediction of a deposited film's stress.", "gpa": 0.7}, "thermal_conductivity": {"method": "Calculated by the harmonic theory of Allen and Feldman, in r²SCAN+rVV10 without spin, by our plane-wave PAW DFT code. That relaxed the cell's atoms again at its volume, to 0.003 eV/Å, and found its force constants by perturbation theory, at 500 eV and the k-point (¼, ¼, ¼). They were interpolated to 4×4×4 wavevectors. The long-ranged forces of the Born charges are left out in this cell, where the filled and empty levels at that k-point, which may be a defect's, lie within 0.5 eV, and the levels there are smeared by 0.05 eV. A mode's diffusivity sums its couplings to the others by the heat flux, and we gave that sum's delta function a Gaussian's standard deviation of 2.1 meV, which is four spacings of the lower half of the modes. The modes have Bose–Einstein statistics, and the structure is frozen at every temperature. Anharmonicity, the long free paths of sound waves, any electrons' heat and a film's interfaces are left out.", "known_error": "It failed its check, and can read far too low. For 17 films of silicon nitride, silicon and carbon at room temperature, it gave a median 0.7 of the measured value, and 0.4 to 1.0 for eight in ten. It told them apart no better than one constant does. Hydrogenated silicon came out at a third of the measured value, and a bulk diamond-like carbon at under a tenth. Three carbon films read 0.8 to 1.5 at room temperature, and 0.4 to 0.9 at 100 K.", "cautions": ["Some of these results are doubtful; see the notes after them."], "at_300_k_w_per_m_k": 1.08, "along_x_y_and_z_at_300_k_w_per_m_k": [1.22, 1.08, 0.949], "by_temperature_w_per_m_k": {"100 K": 0.382, "150 K": 0.624, "200 K": 0.819, "250 K": 0.969, "300 K": 1.08, "400 K": 1.24, "500 K": 1.34, "600 K": 1.4}, "notes_on_the_results": {"cautions": ["In this cell, halving or doubling the Gaussian changes the value at 100 K by 10%."]}}, "notes_on_the_results": {"remarks": ["2 of the 6 melts ended with crystallites or stacked layers, and are left out."]}, "run_times": ["r²SCAN+rVV10 relaxation, perturbation theory and Allen–Feldman sums in our DFT code (100 atoms): 392 s on 16 vCPUs (AMD EPYC)."]}